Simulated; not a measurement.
{"material": "amorphous Hf₅₇La₄₃ oxide", "family": "amorphous high-κ oxides", "design": {"base": "Hf", "second": "La", "second_percent": 43, "third": null, "third_percent": 0, "fourth": null, "fourth_percent": 0, "nitrogen": 0}, "nominal_atomic_percent": {"Hf": 20.47, "La": 15.44, "O": 64.09}, "method": "One cell of this glass, which learned potentials quenched from the melt and DFT then relaxed. One cell's values scatter about the glass's. Springs kept the hot anions from pairing. So fast a quench leaves more disorder than a real glass has, and the composition may really crystallise or unmix. VASP then calculated the cells in r²SCAN+rVV10 at one k-point, without spin. A cell counts as relaxed if no force is over 0.15 eV/Å. A learned potential proposes how the ions follow a strain or a field, and directions in which it slides are pinned. That can leave one cell's modulus a fifth too high. The moduli are Voigt's averages, an upper bound. Neighbours are counted within 1.32 times the cation's usual distance to its three nearest anions, and their means are over the cations. The mean bond length averages each kind of bond's median. The formation energy is from the elements' crystals and molecules, whose runs had their own cutoff and k-meshes, with no correction. The electrons' responses are plain r²SCAN's. The spectrum is of independent electrons on a finer mesh, with the empty bands raised by HSE06's shift. Tauc's line is fitted where α is 30,000 to 200,000 per cm, and no gap is given where it ends well below the cells' lowest transitions. The index is at 633 nm, from ε∞ in a finite field, with that spectrum's dispersion.", "check_against_measurements": {"summary": "Against measurements on dense films and bulk glasses of oxides and oxynitrides, this method's mean error, and its root-mean-square error in a change, were: density 1% low and 5% (45 cases); Young's modulus 18% low and 21% (29 cases); index 1% high and 3% (34 cases); dielectric constant κ 3% low and 37% (76 cases); Tauc gap 13% low and 23% (31 cases, and 1 with no value). Over amorphous materials of all sorts, they were 1% high and 2% for 50 bond lengths, and 1% high and 13% for 53 coordination numbers. No formation energy or thermal conductivity was compared.", "properties": {"density": {"bar": "met", "least_change_taken_as_resolved": "12%"}, "Young's modulus": {"bar": "missed, with an error in a change of 21% (23% among films), against a bar of 11% and 64% for predicting no change", "least_change_taken_as_resolved": "26%"}, "refractive index": {"bar": "missed, with an error in a change of 4.1% among films, against a bar of 3.5% and 19% for predicting no change", "least_change_taken_as_resolved": "7%"}, "dielectric constant κ": {"bar": "missed, with an error in a change of 37% (45% among films), against a bar of 15% and 90% for predicting no change", "least_change_taken_as_resolved": "57%"}, "Tauc gap": {"bar": "missed, with an error in a change of 23%, against a bar of 9% and 39% for predicting no change", "least_change_taken_as_resolved": "26%"}, "mean bond length": {"bar": "missed, with an error in a change of 2.7% among films, against a bar of 2% and 22% for predicting no change", "least_change_taken_as_resolved": "4%"}, "mean coordination number": {"bar": "missed, with an error in a change of 13% (15% among films), against a bar of 10% and 69% for predicting no change", "least_change_taken_as_resolved": "17%"}}}, "known_limit": "In the comparison with measurements, five of nine films with much La or Zr had a calculated κ of 1.6 to 1.8 times the measured one, though two of LaLuO₃ had a third too little. So a rise in κ that comes from adding either may not be real.", "atoms_in_the_cell": {"Hf": 21, "La": 16, "O": 66}, "density_g_per_cm3": 8.058, "youngs_modulus_gpa": 120.791, "mean_coordination": 6.676, "mean_bond_length_angstrom": 2.287, "formation_energy_ev_per_atom": -3.784, "static_dielectric_constant": 24.62, "refractive_index": 2.083, "tauc_gap_ev": 5.465, "bulk_modulus_gpa": 117.832, "shear_modulus_gpa": 45.439, "electronic_dielectric_constant": 4.214, "hse06_gap_between_levels_at_gamma_ev": 5.252, "failures": [], "structure_from_the_learned_potential": {"cubic_cell_side_angstrom": 11.329, "positions_angstrom": {"Hf": [[8.989, 10.452, 2.048], [2.86, 0.438, 5.978], [0.972, 8.596, 5.472], [5.909, 8.996, 0.491], [6.517, 5.112, 7.745], [9.109, 2.927, 9.565], [10.909, 0.578, 4.149], [1.333, 3.05, 2.949], [0.716, 8.796, 9.125], [4.519, 2.927, 1.808], [8.412, 3.094, 5.985], [6.595, 1.349, 11.002], [6.772, 4.84, 3.435], [1.306, 2.294, 11.161], [3.717, 2.706, 9.084], [11.163, 8.415, 2.069], [10.034, 6.115, 7.863], [10.618, 0.385, 7.327], [2.876, 8.144, 0.152], [6.377, 7.85, 8.828], [6.981, 8.228, 3.323]], "La": [[9.14, 2.721, 1.769], [8.487, 6.356, 0.106], [3.863, 10.699, 9.627], [0.626, 5.542, 10.758], [2.775, 10.859, 2.532], [3.401, 6.493, 3.108], [6.549, 0.386, 7.606], [4.694, 8.742, 5.827], [4.449, 3.476, 5.346], [4.679, 5.481, 10.976], [2.762, 6.249, 7.521], [6.405, 0.565, 3.725], [8.679, 8.939, 6.137], [9.966, 5.823, 4.068], [0.602, 3.423, 6.513], [8.884, 10.341, 10.026]], "O": [[4.584, 7.482, 1.001], [5.587, 1.236, 1.456], [10.476, 7.562, 9.354], [4.945, 8.369, 3.576], [10.656, 6.7, 1.186], [7.781, 3.542, 8.023], [10.575, 7.459, 6.327], [7.033, 1.598, 5.79], [6.88, 9.684, 4.86], [0.339, 4.245, 4.165], [6.688, 4.38, 5.856], [10.638, 2.31, 10.865], [2.483, 6.19, 0.766], [4.676, 4.402, 8.395], [4.728, 8.33, 9.937], [5.896, 2.94, 3.423], [5.04, 5.564, 4.247], [3.649, 2.019, 7.14], [7.501, 8.414, 10.427], [2.508, 1.722, 1.497], [2.662, 7.389, 5.376], [10.002, 9.448, 0.604], [8.368, 5.022, 2.015], [0.579, 5.386, 8.009], [7.979, 6.766, 7.676], [9.116, 8.686, 3.16], [6.955, 9.994, 2.051], [8.49, 3.674, 4.082], [1.194, 0.882, 6.984], [1.484, 1.468, 4.393], [2.502, 1.215, 9.911], [10.858, 10.316, 5.641], [5.269, 1.427, 9.36], [8.776, 10.798, 7.451], [2.578, 4.492, 6.165], [2.019, 7.206, 9.768], [10.995, 10.511, 8.917], [2.292, 10.067, 4.878], [0.335, 7.57, 3.832], [9.774, 4.683, 6.353], [2.037, 3.727, 9.895], [11.083, 1.809, 2.51], [7.996, 1.135, 9.413], [3.218, 3.765, 3.172], [7.657, 6.603, 4.289], [7.0, 7.474, 1.482], [6.243, 10.674, 10.556], [8.363, 0.519, 0.679], [7.75, 3.074, 11.161], [4.143, 0.755, 4.374], [10.305, 2.22, 8.102], [6.584, 9.322, 7.556], [5.456, 4.757, 1.683], [0.895, 3.845, 1.132], [5.224, 6.849, 7.379], [8.906, 0.579, 3.43], [9.641, 4.932, 9.638], [4.464, 3.158, 11.109], [6.591, 5.912, 9.721], [10.06, 1.726, 5.631], [1.915, 9.687, 10.432], [4.125, 10.66, 7.113], [1.813, 8.71, 1.775], [4.046, 9.97, 0.743], [11.165, 10.416, 2.794], [1.637, 8.654, 7.416]]}}, "structure_relaxed_by_dft": {"cubic_cell_side_angstrom": 11.313, "positions_angstrom": {"Hf": [[9.002, 10.453, 1.99], [2.849, 0.44, 5.943], [0.952, 8.576, 5.495], [5.884, 9.006, 0.525], [6.521, 5.127, 7.714], [9.077, 2.934, 9.552], [10.889, 0.573, 4.115], [1.36, 3.038, 2.959], [0.657, 8.797, 9.157], [4.57, 2.872, 1.851], [8.43, 3.092, 5.988], [6.501, 1.416, 10.947], [6.78, 4.862, 3.441], [1.359, 2.312, 11.165], [3.746, 2.676, 9.023], [11.15, 8.398, 2.071], [10.008, 6.094, 7.868], [10.598, 0.376, 7.303], [2.868, 8.109, 0.142], [6.287, 7.828, 8.84], [7.002, 8.246, 3.325]], "La": [[9.111, 2.708, 1.774], [8.47, 6.392, 0.095], [3.818, 10.666, 9.604], [0.605, 5.49, 10.754], [2.763, 10.794, 2.544], [3.384, 6.472, 3.08], [6.525, 0.353, 7.542], [4.658, 8.713, 5.781], [4.473, 3.497, 5.358], [4.624, 5.366, 10.964], [2.729, 6.245, 7.546], [6.432, 0.554, 3.736], [8.643, 8.879, 6.165], [9.961, 5.804, 4.038], [0.601, 3.407, 6.49], [8.81, 10.331, 9.991]], "O": [[4.592, 7.437, 0.941], [5.685, 1.209, 1.517], [10.378, 7.583, 9.33], [4.935, 8.421, 3.513], [10.665, 6.677, 1.184], [7.773, 3.564, 8.005], [10.566, 7.442, 6.344], [7.024, 1.629, 5.776], [6.868, 9.683, 4.876], [0.357, 4.231, 4.16], [6.699, 4.406, 5.827], [10.684, 2.438, 10.804], [2.515, 6.149, 0.744], [4.697, 4.366, 8.344], [4.631, 8.333, 9.895], [5.925, 2.949, 3.436], [5.056, 5.616, 4.237], [3.629, 2.023, 7.09], [7.421, 8.418, 10.432], [2.572, 1.726, 1.489], [2.636, 7.376, 5.399], [9.976, 9.385, 0.573], [8.378, 5.042, 2.027], [0.556, 5.323, 8.055], [7.955, 6.752, 7.677], [9.115, 8.689, 3.152], [6.976, 9.989, 2.043], [8.493, 3.681, 4.08], [1.183, 0.892, 6.966], [1.485, 1.449, 4.387], [2.476, 1.248, 9.844], [10.846, 10.303, 5.619], [5.241, 1.369, 9.252], [8.757, 10.78, 7.434], [2.578, 4.494, 6.184], [1.933, 7.205, 9.782], [10.947, 10.527, 8.926], [2.291, 10.035, 4.874], [0.317, 7.571, 3.843], [9.768, 4.688, 6.336], [2.248, 3.792, 10.028], [11.103, 1.796, 2.466], [7.929, 1.161, 9.392], [3.247, 3.742, 3.199], [7.664, 6.623, 4.314], [6.972, 7.458, 1.513], [6.17, 10.689, 10.569], [8.386, 0.514, 0.631], [7.751, 3.08, 11.154], [4.14, 0.753, 4.348], [10.217, 2.219, 8.039], [6.57, 9.289, 7.57], [5.426, 4.731, 1.701], [0.949, 3.852, 1.16], [5.175, 6.839, 7.366], [8.914, 0.598, 3.387], [9.59, 4.949, 9.643], [4.719, 2.973, 11.085], [6.528, 5.917, 9.72], [10.051, 1.726, 5.593], [1.867, 9.684, 10.473], [4.099, 10.631, 7.096], [1.837, 8.629, 1.816], [4.015, 9.939, 0.755], [11.18, 10.41, 2.736], [1.585, 8.664, 7.448]]}}, "run_times": ["melt and quench on the learned potential PET-MAD-S 1.6 (with VASP's single points, to correct its pressure), 6 runs (103 atoms): 5,927 to 9,101 s each on 4 vCPUs (AMD EPYC).", "r²SCAN+rVV10 relaxation in VASP, 6 runs (103 atoms): 702 to 1,527 s each on 16 vCPUs (AMD EPYC, Intel Xeon).", "r²SCAN response to a field in VASP, 4 runs (103 atoms): 1,596 to 3,797 s each on 16 vCPUs (AMD EPYC, Intel Xeon).", "r²SCAN+rVV10 force constants in VASP, 4 runs (103 atoms): 1,064 to 2,229 s each on 16 vCPUs (AMD EPYC, Intel Xeon).", "r²SCAN+rVV10 elastic constants in VASP, 6 runs (103 atoms): 1,659 to 4,938 s each on 16 vCPUs (AMD EPYC, Intel Xeon).", "HSE06 levels in VASP, 4 runs (103 atoms): 371 to 652 s each on 16 vCPUs (AMD EPYC).", "r²SCAN optical spectrum in VASP, 4 runs (103 atoms): 1,037 to 1,834 s each on 16 vCPUs (AMD EPYC)."]}